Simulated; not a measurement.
{"material": "amorphous Si₅₀La₂₁B₁₉P₁₀ oxide", "nominal_atomic_percent": {"B": 6.67, "La": 7.37, "O": 64.91, "P": 3.51, "Si": 17.54}, "how_its_cells_were_made": "The learned potential PET-MAD-S 1.6 cooled 6 melts of about 102 atoms (starting temperature 4100 to 4500 K) at 110 to 120 K/ps, with its pressure corrected to DFT's, to 45% of their starting temperature, and then to 300 K in a few ps. VASP, in r²SCAN+rVV10 without spin, then relaxed each glass's atoms and volume at 0 K. Springs kept the hot anions from pairing. So fast a quench leaves more disorder than a real glass has, and the composition may really crystallise or unmix.", "caution": "Some of these results are doubtful; see the notes after them.", "cell": "Number 5 of 6. One cell's values scatter about the glass's.", "atoms_in_the_cell": {"B": 7, "La": 8, "O": 66, "P": 3, "Si": 18}, "structure": {"method": "A learned potential's quench, last relaxed in r²SCAN+rVV10 by our DFT code.", "cubic_cell_side_angstrom": 11.477, "positions_angstrom": {"B": [[11.08, 2.42, 9.61], [10.98, 9.91, 6.42], [6.59, 0.5, 10.6], [0.41, 6.62, 8.15], [7.88, 8.47, 2.29], [9.42, 11.37, 6.04], [1.69, 5.51, 6.4]], "La": [[6.51, 10.57, 4.66], [10.14, 11.45, 11.32], [7.81, 10.44, 8.47], [10.71, 1.73, 3.41], [3.71, 11.29, 10.58], [4.58, 3.46, 5.58], [9.66, 7.21, 4.63], [6.65, 5.38, 2.59]], "O": [[2.51, 7.94, 1.21], [5.64, 10.03, 6.82], [5.03, 7.45, 6.7], [10.6, 3.63, 4.84], [2.58, 7.23, 10.13], [5.03, 6.86, 9.4], [4.98, 7.05, 1.52], [7.02, 6.03, 7.53], [7.52, 9.64, 2.52], [1.38, 0.39, 11.21], [8.32, 7.29, 2.22], [2.27, 4.35, 1.91], [7.21, 8.31, 8.8], [9.05, 4.83, 8.88], [10.31, 1.36, 9.58], [8.09, 11.3, 6.27], [4.57, 3.64, 7.95], [9.72, 2.08, 1.17], [5.88, 11.38, 9.6], [3.51, 1.71, 9.19], [3.99, 2.49, 1.26], [2.03, 10.37, 3.99], [0.39, 2.82, 8.54], [5.76, 5.49, 5.11], [10.24, 10.87, 7.1], [0.02, 11.33, 1.92], [8.54, 5.15, 4.05], [7.06, 0.9, 3.11], [4.11, 9.1, 2.71], [3.32, 9.12, 5.83], [1.02, 6.59, 6.9], [7.9, 0.25, 10.71], [4.84, 3.48, 10.42], [2.85, 11.1, 1.67], [0.89, 9.99, 6.4], [0.97, 5.99, 0.39], [3.29, 6.85, 3.27], [9.79, 6.85, 10.52], [2.62, 4.02, 9.53], [1.58, 1.85, 2.1], [0.39, 8.4, 11.08], [5.81, 1.29, 0.01], [0.69, 6.12, 3.04], [3.71, 8.94, 8.41], [10.0, 0.27, 4.89], [8.34, 3.95, 6.45], [7.3, 6.04, 10.25], [10.32, 8.99, 5.71], [11.2, 3.26, 10.73], [4.27, 9.09, 10.91], [11.07, 4.17, 1.72], [7.29, 7.69, 5.21], [9.59, 6.23, 6.67], [6.33, 3.86, 0.99], [0.49, 5.5, 8.94], [6.22, 1.68, 5.36], [1.89, 4.34, 7.06], [2.25, 5.58, 5.16], [3.22, 2.9, 3.88], [8.38, 2.55, 4.26], [9.77, 9.49, 9.93], [9.05, 4.53, 0.07], [1.25, 8.02, 4.59], [4.5, 11.36, 3.87], [6.11, 3.3, 3.57], [11.32, 7.77, 8.57]], "P": [[3.92, 3.16, 9.22], [3.79, 7.73, 2.07], [6.89, 2.06, 4.03]], "Si": [[6.6, 6.89, 9.06], [1.3, 4.14, 8.58], [2.85, 2.88, 2.35], [1.41, 0.39, 1.33], [10.62, 8.16, 10.01], [8.59, 5.24, 7.39], [8.84, 5.56, 10.33], [5.33, 2.81, 0.38], [6.29, 6.72, 5.99], [10.2, 3.45, 0.51], [1.85, 9.4, 5.27], [1.61, 7.38, 11.39], [0.88, 5.12, 1.74], [3.39, 10.58, 3.12], [4.47, 8.96, 6.97], [1.86, 6.66, 4.02], [3.97, 8.04, 9.76], [9.04, 3.91, 4.96]]}}, "density": {"method": "The volume that VASP's r²SCAN+rVV10 gave after the learned potential's quench.", "known_error": "It was 4% from the measured density (root mean square) in 45 oxide glasses and dense films.", "g_per_cm3": 3.12}, "thermal_conductivity": {"method": "Calculated by the harmonic theory of Allen and Feldman, in r²SCAN+rVV10 without spin, by our plane-wave PAW DFT code. That relaxed the cell's atoms again at its volume, to 0.003 eV/Å, and found its force constants by perturbation theory, at 500 eV and Γ. They were interpolated to 4×4×4 wavevectors, with the long-ranged forces of the Born charges. A mode's diffusivity sums its couplings to the others by the heat flux, and we gave that sum's delta function a Gaussian's standard deviation of 1.4 meV, which is four spacings of the lower half of the modes. The modes have Bose–Einstein statistics, and the structure is frozen at every temperature. Anharmonicity, the long free paths of sound waves, any electrons' heat and a film's interfaces are left out.", "known_error": "It usually reads low, and it failed its check on films. For about 55 bulk oxide glasses at room temperature, it gave a median 0.8 of the measured value, and 0.65 to 1.1 for eight in ten. About a quarter of those were measured as diffusivities, which we multiplied by our own heat capacities. For 19 oxide and nitride films the median was 0.8 too, but that range was 0.5 to 1.6, and it predicted the changes between one laboratory's films no better than assuming none. In–Zn and In–Ga–Zn oxides read 0.45 to 0.75, and no oxide of Hf or Zr could be checked. Other temperatures are nearly unchecked, and the cold values can be much lower still, as Si₃N₄'s was at 100 K.", "at_300_k_w_per_m_k": 0.531, "along_x_y_and_z_at_300_k_w_per_m_k": [0.521, 0.491, 0.582], "by_temperature_w_per_m_k": {"100 K": 0.3, "150 K": 0.389, "200 K": 0.451, "250 K": 0.496, "300 K": 0.531, "400 K": 0.581, "500 K": 0.614, "600 K": 0.635}}, "dielectric_response": {"method": "Perturbation theory in r²SCAN+rVV10 by our DFT code, on a shifted 2×2×2 mesh, with the ions' part from the harmonic modes at Γ. One soft mode can dominate that part in a cell.", "known_error": "These weren't themselves checked against measurements. In 356 oxide cells both constants were a median 2% above those of a method in VASP, whose static constant erred by about 25% against measured oxides. That one was 1.6 to 1.8 times too high for five of nine films with much La or Zr, and only 0.4 to 0.6 of the four highest measured constants, those of Nb₂O₅, SrTa₂O₆, LaLuO₃ and a bismuth borate.", "electronic_dielectric_constant": 2.54, "static_dielectric_constant": 7.98, "mean_born_charges_e": {"B": 2.12, "La": 3.87, "O": -1.73, "P": 3.53, "Si": 3.22}}, "notes_on_the_results": {"caution": ["In this cell, as last relaxed in r²SCAN+rVV10 by our DFT code, boron has only two neighbours within 2 Å at 1 of 7 sites. The learned potential's fast quench often leaves such atoms, which a real glass needn't have. In r²SCAN+rVV10, cells with them typically have a harmonic mode at 1,800 to 2,100 cm⁻¹, which cells without them lack."]}, "run_times": ["r²SCAN+rVV10 relaxation, perturbation theory with a field and Allen–Feldman sums in our DFT code (102 atoms): 511 s on 16 vCPUs (AMD EPYC)."]}